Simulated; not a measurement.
{"formula": "GaS", "space_group": "R3m", "property": "shifts of the vibrations at Γ with pressure", "method": {"name": "harmonic modes at Γ, from force constants by displacements in r²SCAN+rVV10, in cells with 2% less and more volume, with the shape and atoms relaxed", "program": "The DFT code, with our own scripts for the modes and their slopes", "known_error": "In our tests on 14 insulators without moments, half of 62 measured slopes, all under 10 cm⁻¹ per GPa, were met within 0.4, and nine in ten within 1.1."}, "notes": ["A Grüneisen parameter is −d ln ν/d ln V, and a slope is that times the frequency over the bulk modulus, both at zero pressure and 0 K.", "In our tests, two codes' Grüneisen parameters differed by up to 0.15 for lines above 170 cm⁻¹, and mostly by up to 0.4 for those from 90 to 150, and none under 90 was compared. For a line near 90 cm⁻¹ that pressure softens fast, they were −5.9 and −4.4.", "Polar modes are taken at their transverse frequencies.", "The remaining notes are on the crystal's structure and ground state.", "The gap in r²SCAN+rVV10 is typically 20 to 30% too narrow, by our tests."], "structure": {"cell": {"a": 3.58, "c": 23.282}, "sites": [["Ga", "3a", 0, 0, 0], ["Ga", "3a", 0, 0, 0.1047], ["S", "3a", 0, 0, 0.2874], ["S", "3a", 0, 0, 0.484]], "relaxed_in": "r²SCAN+rVV10", "starting_structure": "a calculated one from the Alexandria database"}, "values": {"highest_mode_slope_cm-1_per_GPa": 5.1, "highest_mode_gruneisen_parameter": 0.4, "least_gruneisen_parameter_of_modes_from_50_cm-1": 0.17, "modes": [{"frequency_cm-1": 75, "symmetry": "E", "allowed_in": "Raman and infrared", "gruneisen_parameter": 0.3, "slope_cm-1_per_GPa": 0.8, "kinetic_energy_and_motion": "Ga 72%, S 28%"}, {"frequency_cm-1": 189, "symmetry": "A1", "allowed_in": "Raman and infrared", "gruneisen_parameter": 1.08, "slope_cm-1_per_GPa": 7.2, "kinetic_energy_and_motion": "S 52%, Ga 48%"}, {"frequency_cm-1": 293, "symmetry": "E", "allowed_in": "Raman and infrared", "gruneisen_parameter": 0.55, "slope_cm-1_per_GPa": 5.7, "kinetic_energy_and_motion": "S 72%, Ga 28%; stretches Ga–S"}, {"frequency_cm-1": 296, "symmetry": "E", "allowed_in": "Raman and infrared", "gruneisen_parameter": 0.48, "slope_cm-1_per_GPa": 5.0, "kinetic_energy_and_motion": "S 69%, Ga 31%; stretches Ga–S"}, {"frequency_cm-1": 322, "symmetry": "A1", "allowed_in": "Raman and infrared", "gruneisen_parameter": 0.17, "slope_cm-1_per_GPa": 2.0, "kinetic_energy_and_motion": "S 68%, Ga 32%"}, {"frequency_cm-1": 366, "symmetry": "A1", "allowed_in": "Raman and infrared", "gruneisen_parameter": 0.4, "slope_cm-1_per_GPa": 5.1, "kinetic_energy_and_motion": "Ga 52%, S 48%"}], "bulk_modulus_GPa": 29, "percent_change_of_axes_for_1_percent_of_volume": {"a": 0.13, "c": 0.74}}, "measured": ["Measured on GaS (P63/mmc): bulk modulus 37 GPa."], "ground_state": {"method": "r²SCAN+rVV10", "program": "dft", "energy_above_hull_meV_per_atom": 0, "magnetic_order": "none"}, "notes_on_the_results": {"notes": ["A separate calculation of its harmonic spectrum, by frozen waves, found no imaginary mode at its own wavevectors."]}, "run_times": {"this_property": ["r²SCAN+rVV10 relaxation in a fixed cell, 7 runs (4 atoms, 512 k-points): from 11 s (2 steps) to 20 s (3 steps) on 4 vCPUs (AMD EPYC), summing to 1.7 min.", "r²SCAN+rVV10 finite-difference Γ-point phonons with their ground state, 3 runs (4 atoms, 242 k-points): 16 to 18 s each on 16 vCPUs (Intel Xeon), summing to 52 s.", "Together these used 21 vCPU-minutes."]}}